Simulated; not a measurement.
{"material": "R-3m MoB₂(10-14) on I4/mcm Ta₂Si(101)", "family": "joints between two conductors", "design": {"substrate": "Ta2Si", "film": "MoB2", "fit": 1}, "method": "One abrupt interface between two stoichiometric slabs in vacuum, at 0 K, with the film strained to the substrate. Indices are on the axes of each space group's standard setting. Each crystal was relaxed beforehand in r²SCAN+rVV10 in VASP. The learned potential PET-MAD ranked its faces and endings, and with D3 chose the arrangement, and but for magnetic metals and some other magnets set the film's thinning and inner displacements and each slab's far face, which DFT holds as they are. r²SCAN+rVV10 in our DFT code (PAW, 480 eV, dipole correction) relaxed up to 6 Å on each side of the interface, and the same atoms of each slab alone, for up to three pairs of endings. The values are those of the pair with the highest work of separation less the cost of its two cuts, which is the potential's less what the bare slabs gain in DFT.", "check_against_measurements": {"summary": "The works were compared with published values for 30 pairs. The 6 pairs of solid elements, whose values rest on estimated surface energies, were 0.27 J/m² off (root mean square), but the 24 of a metal on a carbide, nitride or boride, mostly measured as liquid drops and then raised by 28% (the median by which the solid metals' calculated surface energies exceed their liquids' measured surface tensions), were 1.3 J/m² too high on average, and their differences hardly beat predicting none (1.15 against 1.26 J/m²). The work functions of 41 faces, nearly all of elements, were 0.31 eV off, and 0.11 eV too low on average. Works between other compounds, and the distance, are unchecked. About a fifth of the library was added after this comparison: most of its magnets, ordered alloys and semimetals, every crystal of over 24 atoms, and those with Pr, Nd or a noble gas.", "properties": {"work of separation": {"bar": "missed, with an error in a change of 1.18 J/m², against a bar of 0.45 and 1.44 for predicting no change", "least_change_taken_as_resolved": "1.45 J/m²"}, "contact potential": {"bar": "missed, with an error in a change of 0.41 eV, against a bar of 0.30 and 0.82 for predicting no change", "least_change_taken_as_resolved": "0.45 eV"}}}, "warnings": ["Nothing tests how far the two crystals would react in time, or whether this interface could be grown. Other faces, endings or oxygen contents can give very different values."], "substrate": {"formula": "Ta2Si", "space_group": "I4/mcm", "lattice_lengths_A": [6.152, 6.152, 5.042], "face": "(101)", "cells_in_the_ending": 1, "outer_planes_before_relaxing": "Ta, Si at 0.3 Å, Ta at 0.7 Å, Ta at 1.9 Å", "on_the_relaxed_bare_face": "each element's outermost atom lies at a depth of 0.0 Å for Si and 0.1 Å for Ta", "bare_work_function_eV": 4.06}, "film": {"formula": "MoB2", "space_group": "R-3m", "lattice_lengths_A": [3.009, 3.009, 20.905], "face": "(10-14)", "cells_in_the_ending": 1, "outer_planes_before_relaxing": "MoB₂, MoB₂ at 1.0 Å, MoB₂ at 2.4 Å", "on_the_relaxed_bare_face": "each element's outermost atom lies at a depth of 0.0 Å for B and 0.1 Å for Mo", "note": "The lattice lengths are the unstrained crystal's, and the bare levels the strained film's.", "bare_work_function_eV": 4.74}, "fit": "2 cells of MoB₂(10-14) on 2 of Ta₂Si(101), with [1-210] along [010], in 48.9 Å² and 96 atoms; the film is strained by +2.2% and +2.1% in the plane and −0.7% along its normal", "values": {"work_of_separation_J_per_m2": 4.36, "shortest_distance_across_A": 2.16, "contact_potential_eV": 0.68}, "standard_errors": {}, "definitions": {"work_of_separation_J_per_m2": "The energy to part the interface into two relaxed slabs, with the film still strained.", "shortest_distance_across_A": "The shortest distance between an atom of the substrate and one of the film.", "contact_potential_eV": "The film's work function less the substrate's, on the bare faces that join."}, "search": ["the learned potential PET-MAD, with D3's dispersion, relaxed 32 placings, and has a work of separation of 4.59 J/m² for this one", "Ta₂Si ends, before relaxing and in one cell of its face, in Ta, Si at 0.3 Å, Ta at 0.7 Å, Ta at 1.9 Å", "MoB₂ ends, before relaxing and in one cell of its face, in MoB₂, MoB₂ at 1.0 Å, MoB₂ at 2.4 Å"], "other_endings": [], "bonding": "shortest distance across 2.16 Å (B–Si, the film's atom first); contacts within 1.17 times their covalent radii and 0.7 Å of both atoms' shortest: B–Si 4.1 per nm² at 2.16–2.21 Å, B–Ta 20.4 per nm² at 2.20–2.67 Å, Mo–Si 6.1 per nm² at 2.51–2.65 Å, Mo–Ta 4.1 per nm² at 2.73–2.78 Å", "structure": {"cell_A": [[-3.764, 4.867, 0.0], [-6.292, -4.867, 0.0], [0.0, 0.0, 35.84]], "symbols": "Ta Si Ta Ta Si Ta Ta Si Ta Ta Si Ta Ta Si Ta Ta Si Ta Ta Si Ta Ta Si Ta Ta Si Ta Ta Si Ta Ta Si Ta Ta Si Ta B Mo B B Mo B B Mo B B Mo B B Mo B B Mo B B Mo B B Mo B B Mo B B Mo B B Mo B B Mo B B Mo B B Mo B B Mo B B Mo B B Mo B B Mo B B Mo B B Mo B", "substrate_atoms": 36, "positions_from_the_learned_potential_A": [[-7.08, -0.3, 7.13], [-4.51, 0.44, 7.05], [-3.13, 2.67, 7.69], [-6.98, -2.77, 8.84], [-5.63, -0.5, 9.21], [-3.14, 0.18, 9.52], [-3.14, 2.68, 10.77], [-6.91, -1.47, 11.12], [-6.85, -4.08, 11.49], [-3.17, 0.17, 12.73], [-8.16, -2.43, 13.08], [-5.63, -1.72, 13.4], [-6.87, -4.12, 14.64], [-3.11, 1.48, 15.03], [-8.15, -1.09, 15.34], [-5.76, -1.68, 16.44], [-4.36, 0.31, 17.06], [-1.89, 0.79, 17.22], [-2.05, -0.3, 7.13], [-5.77, -4.43, 7.05], [-4.4, -2.2, 7.69], [-5.72, 2.1, 8.84], [-4.36, 4.37, 9.21], [-8.17, 0.18, 9.52], [-4.4, -2.19, 10.77], [-5.64, 3.39, 11.12], [-5.59, 0.78, 11.49], [-8.19, 0.18, 12.71], [-6.89, 2.43, 13.06], [-4.38, 3.13, 13.42], [-5.6, 0.79, 14.67], [-4.37, -3.37, 14.98], [-3.0, -1.14, 15.32], [-4.18, 2.99, 17.03], [-5.61, -4.28, 16.91], [-6.72, 1.46, 17.18], [-3.76, 3.06, 28.64], [-5.85, -4.39, 28.72], [-7.32, 0.3, 28.79], [-4.07, -3.02, 28.27], [-3.65, -0.75, 27.89], [-1.29, -0.87, 28.02], [-0.15, 0.02, 26.6], [-7.81, -0.08, 26.54], [-3.53, -2.6, 26.53], [-4.19, -1.16, 25.73], [-1.77, -1.23, 25.64], [-1.25, 1.11, 25.57], [-8.33, -0.48, 24.31], [-4.04, -3.0, 24.25], [-5.39, 1.8, 24.19], [-2.29, -1.64, 23.4], [-1.75, 0.72, 23.33], [-5.64, -4.24, 23.27], [-4.55, -3.4, 22.02], [-5.91, 1.38, 21.95], [-1.63, -1.12, 21.86], [-2.29, 0.31, 21.07], [-6.15, -4.65, 21.03], [-5.64, -2.27, 21.05], [-6.4, 0.94, 19.69], [-2.17, -1.53, 19.63], [-3.56, 3.24, 19.47], [-0.39, -0.17, 18.7], [-6.1, -2.75, 18.91], [-3.88, -2.81, 19.05], [-1.87, 0.63, 28.64], [-7.73, -1.96, 28.72], [-5.44, -2.13, 28.79], [-5.96, -0.58, 28.27], [-5.53, 1.69, 27.89], [-3.17, 1.57, 28.02], [-2.03, 2.45, 26.6], [-5.93, -2.51, 26.54], [-5.41, -0.17, 26.53], [-6.07, 1.27, 25.73], [-3.65, 1.2, 25.64], [-3.14, 3.54, 25.57], [-6.44, -2.92, 24.31], [-5.93, -0.57, 24.25], [-3.51, -0.64, 24.19], [-4.17, 0.8, 23.4], [-3.63, 3.16, 23.33], [-7.53, -1.81, 23.28], [-6.44, -0.96, 22.03], [-4.03, -1.02, 21.97], [-3.51, 1.31, 21.86], [-4.18, 2.74, 21.05], [-8.05, -2.2, 21.05], [-7.52, 0.13, 20.97], [-4.55, -1.4, 19.77], [-4.02, 0.92, 19.59], [-1.62, 0.82, 19.53], [-2.27, 2.31, 18.79], [-8.05, -0.37, 18.8], [-5.66, -0.44, 18.64]], "relaxed_positions_A": [[-7.08, -0.3, 7.13], [-4.51, 0.44, 7.05], [-3.13, 2.67, 7.69], [-6.98, -2.77, 8.84], [-5.63, -0.5, 9.21], [-3.14, 0.18, 9.52], [-3.14, 2.68, 10.77], [-6.91, -1.47, 11.12], [-6.85, -4.08, 11.49], [-3.14, 0.17, 12.77], [-8.16, -2.44, 13.1], [-5.63, -1.75, 13.39], [-6.9, -4.1, 14.68], [-3.14, 1.48, 15.08], [-8.18, -1.12, 15.34], [-5.78, -1.69, 16.45], [-4.39, 0.29, 17.12], [-1.91, 0.73, 17.27], [-2.05, -0.3, 7.13], [-5.77, -4.43, 7.05], [-4.4, -2.2, 7.69], [-5.72, 2.1, 8.84], [-4.36, 4.37, 9.21], [-8.17, 0.18, 9.52], [-4.4, -2.19, 10.77], [-5.64, 3.39, 11.12], [-5.59, 0.78, 11.49], [-8.16, 0.17, 12.75], [-6.88, 2.43, 13.07], [-4.39, 3.11, 13.42], [-5.64, 0.79, 14.72], [-4.4, -3.39, 15.0], [-3.05, -1.18, 15.35], [-4.19, 2.96, 17.09], [-5.61, -4.3, 16.96], [-6.75, 1.46, 17.21], [-3.75, 3.05, 28.72], [-5.84, -4.4, 28.79], [-7.31, 0.3, 28.86], [-4.06, -3.03, 28.34], [-3.64, -0.76, 27.96], [-1.28, -0.88, 28.09], [-0.14, 0.01, 26.68], [-7.8, -0.09, 26.62], [-3.52, -2.61, 26.6], [-4.18, -1.17, 25.8], [-1.76, -1.24, 25.71], [-1.24, 1.1, 25.64], [-8.32, -0.49, 24.39], [-4.03, -3.01, 24.32], [-5.38, 1.79, 24.27], [-2.28, -1.65, 23.47], [-1.73, 0.72, 23.39], [-5.63, -4.25, 23.34], [-4.55, -3.42, 22.09], [-5.9, 1.36, 22.01], [-1.61, -1.13, 21.93], [-2.26, 0.31, 21.13], [-6.13, -4.68, 21.09], [-5.63, -2.29, 21.11], [-6.37, 0.9, 19.76], [-2.14, -1.55, 19.71], [-3.54, 3.22, 19.52], [-0.37, -0.18, 18.76], [-6.09, -2.74, 18.95], [-3.85, -2.84, 19.16], [-1.86, 0.62, 28.72], [-7.73, -1.97, 28.79], [-5.43, -2.14, 28.86], [-5.95, -0.59, 28.34], [-5.52, 1.68, 27.96], [-3.16, 1.56, 28.09], [-2.02, 2.45, 26.68], [-5.92, -2.52, 26.62], [-5.4, -0.17, 26.6], [-6.06, 1.26, 25.8], [-3.64, 1.19, 25.71], [-3.13, 3.53, 25.64], [-6.43, -2.92, 24.39], [-5.92, -0.57, 24.32], [-3.5, -0.64, 24.27], [-4.16, 0.79, 23.47], [-3.61, 3.14, 23.39], [-7.51, -1.81, 23.35], [-6.44, -0.98, 22.09], [-4.04, -1.04, 22.03], [-3.49, 1.31, 21.92], [-4.16, 2.74, 21.12], [-8.04, -2.2, 21.09], [-7.51, 0.12, 21.04], [-4.55, -1.41, 19.83], [-4.01, 0.91, 19.67], [-1.6, 0.82, 19.58], [-2.24, 2.3, 18.79], [-8.02, -0.38, 18.86], [-5.66, -0.48, 18.69]], "largest_force_eV_per_A": 0.034}, "run_times": ["structure search with the learned potential PET-MAD and D3 (96 atoms): 147 s on 16 vCPUs (Intel Xeon).", "r²SCAN+rVV10 relaxation of a slab in our DFT code, 3 runs (36 to 96 atoms): 44 to 142 s each on 16 vCPUs (AMD EPYC, Intel Xeon).", "r²SCAN+rVV10 single point of a slab in our DFT code, 3 runs (36 to 96 atoms): 30 to 153 s each on 16 vCPUs (AMD EPYC, Intel Xeon)."]}